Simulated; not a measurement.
{"formula": "Rb4HI3", "space_group": "P2/c", "property": "relaxed structure and formation energy", "method": {"name": "r²SCAN+rVV10", "program": "our DFT code"}, "notes": ["A learned potential took the relaxation's first steps, and DFT finished it. No distortion of lower symmetry was looked for, except any that an order of spins or orbitals brings, so the crystal may be unstable against one.", "The values with spin–orbit coupling rest on a further run, with no atom moved. All the others leave it out. In our tests on six compounds, our DFT code and VASP differed by 0.01 eV per atom on average in the coupling's effect on the formation energy.", "The hull is built from a list of measured and predicted phases of these elements, in the same method. Most of those were relaxed by a learned potential and then loosely by DFT, which in a few left the potential's cell as it was.", "A label such as Rb1 counts that element's sites, in the structure's order.", "The formation energy is relative to bcc Rb, H₂ molecules and solid I₂.", "Our list of phases has no other structure of this formula, so none was compared.", "The gap in r²SCAN+rVV10 is typically 20 to 30% too narrow, by our tests."], "structure": {"cell": {"a": 8.697, "b": 10.043, "c": 8.595, "beta": 109.59}, "sites": [["Rb", "4g", 0.2175, 0.11, 0.0065], ["Rb", "4g", 0.2381, 0.3571, 0.4825], ["H", "2e", 0, 0.1126, 0.25], ["I", "2e", 0, 0.6258, 0.25], ["I", "2f", 0.5, 0.3746, 0.25], ["I", "2f", 0.5, 0.8778, 0.25]], "relaxed_in": "r²SCAN+rVV10", "before_relaxation": {"source": "a calculated one from the Alexandria database", "space_group": "P2/c", "cell": {"a": 8.906, "b": 10.283, "c": 8.749, "beta": 109.54}, "sites": [["Rb", "4g", 0.2155, 0.1076, 0.0051], ["Rb", "4g", 0.2442, 0.3608, 0.4882], ["H", "2e", 0, 0.1019, 0.25], ["I", "2e", 0, 0.6251, 0.25], ["I", "2f", 0.5, 0.3698, 0.25], ["I", "2f", 0.5, 0.8785, 0.25]]}}, "values": {"formation_energy_eV_per_atom": -1.309, "energy_above_hull_meV_per_atom": 43, "cohesive_energy_eV_per_atom": 2.56, "band_gap_eV": 3.87, "gap_is_direct": true, "least_direct_gap_eV": 3.87, "density_g_per_cm3": 3.4, "volume_Å3_per_atom": 44.2, "magnetic_order": "none", "formation_energy_with_spin_orbit_eV_per_atom": -1.299, "band_gap_with_spin_orbit_eV": 3.87, "least_direct_gap_with_spin_orbit_eV": 3.87, "dimensions_of_bonding": 3, "is_polar": false, "nearest_neighbours_Å": {"Rb–H": 3.26, "Rb–I": 3.5}, "neighbours": {"Rb1": "2 H at 3.26 Å and 4 I at 3.52 to 3.81 Å [RbH₂I₄ octahedron, uneven bonds, angles 83 to 96°]", "Rb2": "1 H at 3.40 Å and 5 I at 3.50 to 3.77 Å [RbHI₅ octahedron, uneven bonds, angles 85 to 95°]", "H": "6 Rb (4 at 3.26 and 2 at 3.40 Å)", "I1": "6 Rb (2 at 3.56 and 4 at 3.58 Å)", "I2": "6 Rb (2 at 3.50, 2 at 3.75 and 2 at 3.77 Å)", "I3": "6 Rb (2 at 3.52, 2 at 3.54 and 2 at 3.81 Å)"}, "lowest_mixture_of_other_formulas": [{"formula": "RbI", "space_group": "Fm-3m", "share_of_atoms": 0.75, "formation_energy_eV_per_atom": -1.71, "structure_is_from": "the Materials Project"}, {"formula": "RbH", "space_group": "Fm-3m", "share_of_atoms": 0.25, "formation_energy_eV_per_atom": -0.279, "structure_is_from": "the Materials Project"}], "energy_above_that_mixture_meV_per_atom": 43}, "notes_on_the_results": {"notes": ["No moments survive from a start with parallel spins.", "The band gap is direct, at the zone-boundary point k = (0, 0.5, 0). The valence bands are as high at the zone-boundary point k = (0.5, 0.5, 0), to within 0.01 eV. Here k is in the reciprocal axes of the conventional cell."], "on_the_method": {"known_error": "On compounds with a large volume per atom in our tests, it missed measured formation enthalpies by 0.06 eV per atom and volumes by 1.7% on average. Its competing phases and elements may have used any of our builds. Put on one zero, their energies agreed within 0.13 meV per atom in nine of ten, but about one magnetic run in fifty ended in another state."}}, "run_times": {"relaxation_and_ground_state": ["The learned potential PET-MAD, first guess at the structure, which DFT may not use (16 atoms): 10 s on 4 vCPUs (AMD EPYC).", "Our DFT code, r²SCAN+rVV10 single point (16 atoms, 16 k-points, spin-polarised): 6 s on 16 vCPUs (AMD EPYC).", "Our DFT code, r²SCAN+rVV10 single point (16 atoms, 8 k-points): 7 s on 4 vCPUs (AMD EPYC).", "Our DFT code, r²SCAN+rVV10 relaxation, 2 runs (16 atoms): 7 s (16 k-points, 6 steps) and 8 s (60 k-points, 2 steps) on 16 vCPUs (AMD EPYC).", "Our DFT code, r²SCAN+rVV10 single point with band energies, 3 runs (16 atoms, 16 k-points): from 4 s (bands at 9 k-points) to 23 s (bands at 61 k-points) on 16 vCPUs, summing to 34 s.", "Our DFT code, r²SCAN+rVV10+SOC single point with band energies (16 atoms, 8 k-points, bands at 14 k-points): 12 s on 16 vCPUs (AMD EPYC).", "Together these used 19 vCPU-minutes."]}}